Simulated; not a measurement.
{"formula": "C12H10N2PtS2", "space_group": "C2/c", "property": "spin–orbit splittings at the band edges", "method": {"name": "r²SCAN with spin–orbit coupling", "program": "dft", "known_error": "In our tests on 11 semiconductors with no atom heavier than tellurium, r²SCAN's split-off energies were typically 5% under the measured ones (in Carrier and Wei, arXiv:cond-mat/0403409), while its gaps are usually too narrow, and its spin splittings have had only one test against measurement (Sakano et al., arXiv:1205.3005)."}, "notes": ["The bands, and so the gap, were made self-consistent with spin–orbit coupling, with no atom moved.", "The crystal has an inversion, which with time reversal keeps every level twofold, so no band's spins are split.", "Coordinates of k are in the reciprocal axes of the conventional cell."], "caution": "The crystal's structure or ground state is in some doubt; see the notes after the results.", "values": {"r²SCAN_gap_without_the_coupling_eV": 1.04, "r²SCAN_gap_with_the_coupling_eV": 1.04, "valence_top_at": "zone-boundary point k = (1, 0, 0)", "conduction_bottom_at": "zone-boundary point k = (1, 0, 0)", "valence_spin_splitting_meV": 0, "valence_spin_splitting_coefficient_α_eV_Å": 0, "conduction_spin_splitting_meV": 0, "conduction_spin_splitting_coefficient_α_eV_Å": 0}, "structure": {"cell": {"a": 16.264, "b": 11.469, "c": 6.887, "beta": 114.57}, "sites": [["N", "8f", 0.085, 0.0597, 0.2843], ["H", "8f", 0.066, 0.2334, 0.7681], ["H", "8f", 0.0808, 0.4531, 0.7743], ["H", "8f", 0.2002, 0.1549, 0.3377], ["H", "8f", 0.2048, 0.4822, 0.1376], ["H", "8f", 0.2262, 0.2165, 0.8198], ["Pt", "4e", 0, 0.1971, 0.25], ["C", "8f", 0.0434, 0.4671, 0.2645], ["C", "8f", 0.0472, 0.048, 0.7682], ["C", "8f", 0.0975, 0.1488, 0.7832], ["C", "8f", 0.1725, 0.0677, 0.3201], ["C", "8f", 0.1869, 0.1394, 0.8146], ["C", "8f", 0.2252, 0.0291, 0.8354], ["S", "8f", 0.1016, 0.3374, 0.2857]], "relaxed_in": "r²SCAN+rVV10", "starting_structure": "a measured one from the Crystallography Open Database"}, "ground_state": {"method": "r²SCAN+rVV10", "program": "dft", "energy_above_hull_meV_per_atom": 212, "magnetic_order": "none"}, "notes_on_the_results": {"notes": ["Without the coupling, neither edge is a threefold level that lies clear of the other bands, so no split-off energy is given.", "The remaining notes are on the crystal's structure and ground state.", "Its volume ends 5% smaller than in the measured structure from which it began. The calculation leaves out thermal and zero-point expansion.", "In our tests on crystals of molecules, so narrow a gap in r²SCAN+rVV10 was typically 25 to 40% narrower than HSE06's."]}, "run_times": {"this_property": ["r²SCAN single point, 2 runs (54 atoms): 10 s (24 k-points) and 25 s (75 k-points) on 16 vCPUs (Intel Xeon).", "r²SCAN single point with band energies, 2 runs (54 atoms, 24 k-points): 14 s (bands at 5 k-points) and 28 s (bands at 52 k-points) on 16 vCPUs (Intel Xeon).", "r²SCAN+SOC single point with band energies (54 atoms, 24 k-points, with a search for the band edges over many further k-points): 37 s on 16 vCPUs (Intel Xeon).", "Together these used 30 vCPU-minutes."]}}